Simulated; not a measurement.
{"formula": "RbLiCoBr4", "space_group": "P2_1/m", "property": "relaxed structure and formation energy", "method": {"name": "r²SCAN+U+rVV10 (U = 2.3 eV on Co)", "program": "dft", "known_error": "On oxides and halides with a U in our tests, it missed measured formation enthalpies by 0.03 eV per atom and volumes by 2% on average. Its competing phases and elements may have used any of our builds. Put on one zero, their energies agreed within 0.13 meV per atom in nine of ten, but about one magnetic run in fifty ended in another state."}, "notes": ["A learned potential took the relaxation's first steps, and DFT finished it. No distortion of lower symmetry was looked for, except any that an order of spins or orbitals brings, so the crystal may be unstable against one.", "The hull is built from a list of measured and predicted phases of these elements, in the same method. Most of those were relaxed by a learned potential and then loosely by DFT, which in a few left the potential's cell as it was.", "The energies of the metals with a U, and of O₂, F₂ and Cl₂, each have a shift that is fitted to measured formation enthalpies.", "A label such as Br1 counts that element's sites, in the structure's order.", "The formation energy is relative to bcc Rb, bcc Li, Co's fitted energy and solid Br₂.", "Our list of phases has no other structure of this formula, so none was compared.", "In our tests on five chlorides and bromides, the gap in r²SCAN with a U was up to 1.5 eV too narrow.", "r²SCAN+U+rVV10 can choose the wrong magnetic order, or give one to a crystal that really has none."], "caution": "Some of these results are doubtful; see the notes after them.", "structure": {"cell": {"a": 6.394, "b": 7.477, "c": 9.069, "beta": 105.78}, "sites": [["Rb", "2e", 0.2358, 0.25, 0.078], ["Li", "2e", 0.2996, 0.25, 0.6498], ["Co", "2e", 0.8122, 0.25, 0.6753], ["Br", "2e", 0.5082, 0.25, 0.4522], ["Br", "2e", 0.643, 0.25, 0.8879], ["Br", "4f", 0.0647, 0.0027, 0.7204]], "relaxed_in": "r²SCAN+U+rVV10 (U = 2.3 eV on Co)", "before_relaxation": {"source": "a calculated one from the Alexandria database", "space_group": "P2_1/m", "cell": {"a": 6.427, "b": 8.334, "c": 9.328, "beta": 104.94}, "sites": [["Rb", "2e", 0.2327, 0.25, 0.1016], ["Li", "2e", 0.305, 0.25, 0.6769], ["Co", "2e", 0.8124, 0.25, 0.6979], ["Br", "2e", 0.516, 0.25, 0.4834], ["Br", "2e", 0.6434, 0.25, 0.9035], ["Br", "4f", 0.0572, 0.0268, 0.7311]]}}, "values": {"formation_energy_eV_per_atom": -1.331, "energy_above_hull_meV_per_atom": 40, "band_gap_eV": 2.86, "gap_is_direct": false, "least_direct_gap_eV": 2.9, "density_g_per_cm3": 3.75, "volume_Å3_per_atom": 29.8, "magnetic_order": "antiferromagnetic", "kind_of_order_is_decided_in_this_method": true, "net_moment_μB_per_formula_unit": 0.0, "dimensions_of_bonding": 3, "is_polar": false, "nearest_neighbours_Å": {"Co–Br": 2.39, "Li–Br": 2.51, "Rb–Br": 3.37}, "neighbours": {"Rb": "9 Br at 3.37 to 3.81 Å", "Li": "4 Br (1 at 2.51, 2 at 2.57 and 1 at 2.63 Å) [LiBr₄, with angles of 92, 96, 102 and 130°]", "Co": "4 Br (1 at 2.39, 2 at 2.42 and 1 at 2.45 Å) [CoBr₄ tetrahedron, angles 100 to 120°]", "Br1": "1 Co at 2.39 Å, 1 Li at 2.51 Å and 1 Rb at 3.37 Å", "Br2": "1 Co at 2.45 Å, 1 Li at 2.63 Å and 4 Rb (1 at 3.49, 1 at 3.71 and 2 at 3.81 Å)", "Br3": "1 Co at 2.42 Å, 1 Li at 2.57 Å and 2 Rb at 3.54 and 3.63 Å"}, "shortest_distances_of_other_pairs_Å": {"Li–Co": 3.19, "Rb–Co": 3.91}, "lowest_mixture_of_other_formulas": [{"formula": "Rb2CoBr4", "space_group": "P2_1/m", "share_of_atoms": 0.5, "formation_energy_eV_per_atom": -1.459, "structure_is_by_analogy": true}, {"formula": "LiBr", "space_group": "Fm-3m", "share_of_atoms": 0.286, "formation_energy_eV_per_atom": -1.736, "structure_is_from": "the Materials Project"}, {"formula": "CoBr2", "space_group": "P-3m1", "share_of_atoms": 0.214, "formation_energy_eV_per_atom": -0.68}], "energy_above_that_mixture_meV_per_atom": 40}, "notes_on_the_results": {"notes": ["Through its 4 Br, Li shares edges with 2 Co. Through its 4 Br, Co shares edges with 2 Li. That count leaves out Rb.", "Occupations of the d shells' natural orbitals, out of 1 for each spin, with U = 2.3 eV on Co: Co, majority 1.00 × 5 and minority 1.00, 0.99, 0.14, 0.12, 0.09.", "The electrons with a U may settle in several states, and this is the lowest that a search found in this cell.", "The band gap is indirect, from the zone-boundary point k = (0, 0, 0.5) to the zone-boundary point k = (0.5, 0, −0.5). The least direct gap lies at the zone-boundary point k = (0, 0, 0.5). Here k is in the reciprocal axes of the conventional cell."]}, "run_times": {"relaxation_and_ground_state": ["The learned potential PET-OMat, first guess at the structure, which DFT may not use (14 atoms): 9 s on 4 vCPUs (Intel Xeon).", "r²SCAN+U+rVV10 single point, 10 runs (14 atoms): from 15 s (24 k-points, light settings) to 40 s (24 k-points, spin-polarised) on 4 vCPUs (Intel Xeon), summing to 5.2 min.", "r²SCAN+U+rVV10 single point, 17 runs (spin-polarised): from 10 s (28 atoms, 12 k-points, light settings) to 38 s (14 atoms, 90 k-points) on 16 vCPUs (Intel Xeon), summing to 5.3 min.", "r²SCAN+U+rVV10 search for the lowest filling of the orbitals, 2 runs (14 atoms, 6 k-points, spin-polarised, light settings): 64 s to 2.8 min each on 4 vCPUs (Intel Xeon).", "r²SCAN+U+rVV10 relaxation, 2 runs (14 atoms, 24 k-points, spin-polarised): 11 s (2 steps) and 30 s (7 steps) on 16 vCPUs (Intel Xeon).", "r²SCAN+U+rVV10 single point with band energies, 3 runs (14 atoms, 90 k-points, spin-polarised): from 26 s (bands at 20 k-points) to 53 s (bands at 31 k-points) on 16 vCPUs (Intel Xeon), summing to 2.1 min.", "Together these used 2.8 vCPU-hours."]}}